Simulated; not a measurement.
{"formula": "Sc3Mg12Zr", "space_group": "P4/mmm", "property": "plasma frequency and Fermi velocity", "method": {"name": "r²SCAN", "program": "The DFT code and BoltzTraP2 26.3.1", "known_error": "In our tests on 28 metals, its plasma frequencies missed the measured ones by 13% in the median and were mostly too high, most of all in the magnets Fe and FeSn, at 1.7 and 2.6 times the measured."}, "notes": ["BoltzTraP2 interpolated the bands from 2610 irreducible k-points. The sums over the Fermi surface are at 300 K, without spin–orbit coupling. The plasma frequency is Drude's, unscreened. All electrons are taken to have one mean free path λ, which isn't calculated. Correlations that make electrons heavier are left out."], "caution": "The crystal's structure or ground state is in some doubt; see the notes after the results.", "values": {"plasma_frequency_eV": 3.76, "rms_fermi_velocity_1e5_m_per_s": 4.44, "resistivity_times_mean_free_path_1e-16_ohm_m2": 17.2, "lowest_plasma_frequency_eV": 3.37, "highest_plasma_frequency_eV": 4.43, "resistivity_times_mean_free_path_along_best_axis_1e-16_ohm_m2": 14.0, "resistivity_times_mean_free_path_along_worst_axis_1e-16_ohm_m2": 19.3}, "structure": {"cell": {"a": 4.816, "c": 15.579}, "sites": [["Sc", "1a", 0, 0, 0], ["Sc", "2g", 0, 0, 0.2536], ["Mg", "1c", 0.5, 0.5, 0], ["Mg", "1d", 0.5, 0.5, 0.5], ["Mg", "2h", 0.5, 0.5, 0.2499], ["Mg", "4i", 0, 0.5, 0.126], ["Mg", "4i", 0, 0.5, 0.3772], ["Zr", "1b", 0, 0, 0.5]], "relaxed_in": "r²SCAN", "starting_structure": "a calculated one from the Alexandria database"}, "ground_state": {"method": "r²SCAN", "program": "dft", "energy_above_hull_meV_per_atom": 16, "magnetic_order": "none"}, "notes_on_the_results": {"notes": ["The plasma frequency is 3.37 eV in the ab plane and 4.43 along c, with a root mean square of 3.76. On their own k-mesh, these sums have 0.62 states per eV and atom at the Fermi level.", "The resistivity times λ is 19.3 × 10⁻¹⁶ Ω m² in the ab plane and 14.0 along c, with a harmonic mean of 17.2.", "The remaining notes are on the crystal's structure and ground state.", "The crystal's relaxation moved far from the starting structure."]}, "run_times": {"this_property": ["r²SCAN single point with band energies, 12 runs (16 atoms, 128 k-points): from 10 s (bands at 30 k-points) to 63 s (bands at 1,305 k-points) on 16 vCPUs (AMD EPYC), summing to 6.0 min.", "BoltzTraP2, band interpolation and Boltzmann transport, 6 runs (16 atoms): from 4 s (11 bands, 30 irreducible k-points) to 62 s (12 bands, 2,610 irreducible k-points) on 4 vCPUs (AMD EPYC), summing to 88 s.", "Together these used 1.7 vCPU-hours."]}}